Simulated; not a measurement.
{"formula": "HoMnO3", "space_group": "Pnma", "property": "lattice thermal conductivity", "of": {"temperature_K": 300}, "method": {"name": "the phonons' Boltzmann equation with three-phonon, four-phonon and isotope scattering but none by spins, and wave-like tunnelling between branches, on forces from r²SCAN+U", "program": "Our DFT code, phono3py 4.13 and FourPhonon 1.3, with our own scripts for the force constants", "known_error": "In our test of r²SCAN near 300 K on 44 crystals that are bonded in three dimensions, it lay typically 13% above single crystals' measured values and 50% above polycrystals', and one in ten was off by a factor of 2. None of those was a metal or a magnet, or held hydrogen."}, "notes": ["The crystal is taken as perfectly ordered, and any mixing of its elements on one kind of site, as in a solid solution, would usually lower the conductivity, and greatly if their masses differ widely.", "The conductivity is a mean over directions, for the perfect lattice as it is at 0 K, whether or not that survives to this temperature.", "The force constants were fitted to the forces in 70 randomly displaced supercells, with Born charges found by perturbation theory in our DFT code with PBEsol+U, on the crystal as relaxed in that, with a U of 3.9 eV on Mn.", "The forces are those of the ferromagnetic state that was calculated, at 0 K. Heat that the spins carry is left out, and so is their scattering of phonons. That scattering would lower the lattice's part, above all where the spins are disordered. In our test at 300 K, MnF₂, MnO and MnTe, and NiO and Fe₂O₃ with a U, came out at 0.7 to 1.4 times their measured conductivities, but Cr₂O₃ at 3.4 times.", "The strongest bonds set the cubic forces' share, which says little of a loosely held atom.", "The carriers' medians are weighted by the heat that each mode carries, and that of the free path needn't be the product of the other two. These medians follow whichever modes still carry the heat, so more scattering can raise them.", "Branches are counted from the lowest at each wavevector.", "The phonons' mesh has 315 wavevectors, and a listed mode's share of the heat is that of all its equivalent wavevectors together. The modes nearest Γ also stand for the longer waves that the mesh misses, so their shares, and those of the lowest frequencies, depend on the mesh.", "Tunnelling between branches is in the conductivity, and is left out of the shares of the heat and of the medians.", "The 4f levels of Ho, which scatter phonons and hold heat in a real crystal, are left out.", "The heat capacity and the diffusivity too are the vibrations' alone.", "Wavevectors q are in the reciprocal axes of the conventional cell.", "Our tests of these vibrations against measurement had no crystal with a partly filled 4f shell in the core.", "The remaining notes are on the crystal's structure and ground state.", "A real form can lie above another if it is made at high pressure or temperature. DFT can also misrank two forms, as r²SCAN puts rutile above anatase, and hcp Co above bcc.", "Ho is calculated as trivalent, with its 4f electrons held in the core, so their moment and levels are left out. Its PAW file is pslibrary's, regenerated with an added f projector that was set by agreement with VASP.", "In our tests on oxides, the gap in r²SCAN with a U missed measured ones by 0.5 eV on average, and was about as often too wide as too narrow.", "r²SCAN+U can choose the wrong magnetic order, or give one to a crystal that really has none."], "values": {"conductivity_W_per_m_K": 5.3, "conductivity_by_axis_W_per_m_K": {"a": 4.8, "b": 5.9, "c": 5.3}, "isotopically_pure_conductivity_W_per_m_K": 5.3, "conductivity_in_100_nm_grains_W_per_m_K": 3.8, "conductivity_by_axis_within_one_100_nm_grain_W_per_m_K": {"a": 3.3, "b": 4.6, "c": 3.6}, "frequency_below_which_heat_is_carried_in_100_nm_grains_cm-1": {"50%": 80, "90%": 410}, "percent_of_heat_by_the_lowest_three_branches_in_100_nm_grains": 54, "lattice_thermal_diffusivity_mm2_per_s": 1.8, "isochoric_heat_capacity_MJ_per_m3_K": 2.91, "heat_carriers": {"median_free_path_nm": 31, "median_speed_km_per_s": 2.8, "median_lifetime_ps": 11, "percent_of_heat_capacity_that_carries_half_the_heat": 0.79}, "frequency_below_which_heat_is_carried_cm-1": {"50%": 64, "90%": 366}, "percent_of_heat_by_frequency_cm-1": {"0 to 50": 34, "50 to 100": 37, "100 to 150": 8, "150 to 200": 3, "200 to 250": 4, "250 to 300": 3, "300 to 350": 1, "350 to 400": 3, "400 to 450": 3, "450 to 500": 2, "over 500": 4}, "percent_of_heat_by_branch": {"1": 22, "2": 22, "3": 23, "4": 3, "5": 1, "6": 1, "7 to 60": 28}, "modes_that_carry_the_most_heat": [{"branch": 3, "at": "q = (0, 0, 1/9)", "equivalent_wavevectors": 2, "frequency_cm-1": 42, "speed_km_per_s": 5.7, "lifetime_ps": 46, "percent_of_heat": 5.4}, {"branch": 1, "at": "q = (1/7, 0, 1/9)", "equivalent_wavevectors": 4, "frequency_cm-1": 33, "speed_km_per_s": 2.9, "lifetime_ps": 64, "percent_of_heat": 4.1}, {"branch": 3, "at": "q = (1/7, 0, 0)", "equivalent_wavevectors": 2, "frequency_cm-1": 45, "speed_km_per_s": 5.3, "lifetime_ps": 27, "percent_of_heat": 3.5}, {"branch": 3, "at": "q = (0, 1/5, 0)", "equivalent_wavevectors": 2, "frequency_cm-1": 53, "speed_km_per_s": 5.4, "lifetime_ps": 18, "percent_of_heat": 2.8}, {"branch": 3, "at": "q = (1/7, 1/5, 0)", "equivalent_wavevectors": 4, "frequency_cm-1": 73, "speed_km_per_s": 5.2, "lifetime_ps": 12, "percent_of_heat": 2.6}, {"branch": 2, "at": "q = (1/7, 1/5, 1/9)", "equivalent_wavevectors": 8, "frequency_cm-1": 45, "speed_km_per_s": 2.9, "lifetime_ps": 22, "percent_of_heat": 2.6}, {"branch": 3, "at": "q = (0, 1/5, 1/9)", "equivalent_wavevectors": 4, "frequency_cm-1": 67, "speed_km_per_s": 5.2, "lifetime_ps": 12, "percent_of_heat": 2.5}, {"branch": 3, "at": "q = (1/7, 0, 1/9)", "equivalent_wavevectors": 4, "frequency_cm-1": 61, "speed_km_per_s": 5.2, "lifetime_ps": 12, "percent_of_heat": 2.3}], "heat_capacity_weighted_anharmonic_linewidth_percent_of_frequency": 2.0, "cubic_forces_at_classical_thermal_displacements_percent_of_harmonic": 15, "four_phonon_percent_of_heat_carrying_phonons_scattering": 8, "tunnelling_percent_of_conductivity": 8}, "structure": {"cell": {"a": 5.815, "b": 7.357, "c": 5.244}, "sites": [["Ho", "4c", 0.0848, 0.25, 0.4811], ["Mn", "4a", 0, 0, 0], ["O", "4c", 0.4588, 0.25, 0.6182], ["O", "8d", 0.1725, 0.5558, 0.7001]], "relaxed_in": "r²SCAN+U (U = 1.7 eV on Mn)", "starting_structure": "a calculated one from the Materials Project"}, "ground_state": {"method": "r²SCAN+U", "program": "our DFT code", "energy_above_hull_meV_per_atom": 13, "magnetic_order_without_4f_moments": "ferromagnetic"}, "notes_on_the_results": {"notes": ["The conductivity would be 8% higher without four-phonon scattering, and unchanged in the relaxation-time approximation.", "Our own correction for the longest sound waves, which phono3py's mesh samples poorly, gives 15% of the conductivity.", "The grains' walls are taken to scatter every phonon. The conductivity in grains includes 0.44 W/(m K) of tunnelling, which was calculated again with the walls' scattering added to the modes' widths. The values by axis within one grain include tunnelling.", "Tunnelling isn't calculated again for the mean values without four-phonon scattering and with one isotope of each element, but is held at 0.44 W/(m K).", "By the fitted force constants, the lowest optical mode at Γ is 81 cm⁻¹, moving the atoms mostly along b, with 84% of its kinetic energy on Ho and 11% on Mn; and the lowest mode of the waves that double the cell, at q = (0, 1/2, 0), is 70 cm⁻¹, moving the atoms mostly along c, with 73% of its kinetic energy on Ho, 15% on Mn and 13% on O. A mode can be low because its atoms are heavy, so these shares needn't show which atom is held most loosely.", "A separate calculation of its harmonic spectrum, by frozen waves, found no imaginary mode at its own wavevectors.", "The remaining notes are on the crystal's structure and ground state.", "The crystal lies 13 meV per atom above another structure of this formula, a measured one (COD 4002323) in space group P6_3cm.", "The gap depends on the magnetic order: on the k-points of the final runs in r²SCAN+U, an order with opposed spins at +4.0 meV per Mn has a gap about 0.8 eV wider than the given order's."]}, "run_times": {"this_property": ["Drawing of randomly displaced supercells: 2 s on 4 vCPUs (AMD EPYC).", "Our DFT code, r²SCAN+U single point, 74 runs (spin-polarised): from 29 s (60 atoms, 12 k-points) to 2.5 min (100 atoms, 18 k-points) on 16 vCPUs, summing to 72 min.", "Our DFT code, PBEsol+U single point, 5 runs (20 atoms, spin-polarised): from 11 s (24 k-points, light settings) to 57 s (180 k-points) on 4 vCPUs (AMD EPYC), summing to 2.1 min.", "Our DFT code, PBEsol+U single point (20 atoms, 192 k-points, spin-polarised): 19 s on 16 vCPUs (AMD EPYC).", "Our DFT code, PBEsol+U search for the lowest filling of the orbitals, 2 runs (20 atoms, 18 k-points, spin-polarised, light settings): 9 to 13 s each on 4 vCPUs (AMD EPYC).", "Our DFT code, PBEsol+U relaxation (20 atoms, 90 k-points, spin-polarised, 5 steps): 48 s on 16 vCPUs (AMD EPYC).", "Our DFT code, PBEsol+U single point with band energies, 3 runs (20 atoms, 180 k-points, spin-polarised): from 16 s (bands at 24 k-points) to 29 s (bands at 127 k-points) on 16 vCPUs (AMD EPYC), summing to 61 s.", "Our DFT code, PBEsol+U DFPT permittivity and Born charges with their ground state (20 atoms, 180 k-points, 720-point k-mesh for the field's response in a reduced basis, spin-polarised): 10 min on 16 vCPUs (AMD EPYC).", "phono3py and FourPhonon, phonon Boltzmann transport with three-phonon scattering and randomly sampled four-phonon processes, after a fit of force constants to given forces (20 atoms, 315 three-phonon q-points): 5.8 min on 16 vCPUs (Intel Xeon).", "Together these used 24 vCPU-hours."]}}